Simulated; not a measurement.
{"formula": "BaAg2Se2", "space_group": "I4/mmm", "property": "band gap under pressure", "method": {"name": "r²SCAN+rVV10, from cells of slightly less and more volume with the shape and atoms relaxed, at 0 K", "program": "dft", "known_error": "In our tests of r²SCAN on nine mostly stiff crystals without moments, the gap's dE/d ln V was on average 1.0 eV from the measured one and its dE/dP 7 meV per GPa, though a soft crystal's error per GPa can be many times that."}, "notes": ["The remaining notes are on the crystal's structure and ground state.", "r²SCAN+rVV10 puts Cu's and Ag's filled d levels too high, so such a compound's gap is typically 0.6 to 1.1 eV too narrow, and can close."], "caution": "The crystal's structure or ground state is in some doubt; see the notes after the results.", "structure": {"cell": {"a": 4.162, "c": 14.152}, "sites": [["Ag", "4d", 0, 0.5, 0.25], ["Ba", "2a", 0, 0, 0], ["Se", "4e", 0, 0, 0.3783]], "relaxed_in": "r²SCAN+rVV10", "starting_structure": "a calculated one from the Alexandria database"}, "values": {"gap_slope_with_pressure_meV_per_GPa": 36.3, "gap_slope_with_log_volume_eV": -2.05, "least_direct_gap_slope_with_log_volume_eV": -2.54, "hydrostatic_bulk_modulus_GPa": 56.5}, "ground_state": {"method": "r²SCAN+rVV10", "program": "dft", "energy_above_hull_meV_per_atom": 9, "band_gap_eV": 1.19, "magnetic_order": "none"}, "notes_on_the_results": {"notes": ["With 2% less and more volume (steps of 0.02 in ln V), and the shape and atoms relaxed, the pressure changes by +1.19 and −1.07 GPa, which is a bulk modulus of 56.5 GPa. Each 1% of volume changes a by 0.34% and c by 0.32%.", "The r²SCAN+rVV10 gap changes by +41 meV when squeezed and by −41 meV when stretched, so dE/d ln V is −2.05 eV and dE/dP is 36.3 meV per GPa.", "The least direct gap changes by +51 meV when squeezed and by −51 meV when stretched, so its dE/d ln V is −2.54 eV and its dE/dP is 45.0 meV per GPa.", "The remaining notes are on the crystal's structure and ground state.", "The crystal lies 9 meV per atom above another structure of this formula, one built by analogy with a form of BaAg₂Te₂, in space group Pnma."]}, "run_times": {"this_property": ["r²SCAN+rVV10 relaxation in a fixed cell, 5 runs (5 atoms, 400 k-points): from 9 s (1 step) to 12 s (3 steps) on 4 vCPUs (Intel Xeon), summing to 52 s.", "r²SCAN+rVV10 single point with band energies, 3 runs (5 atoms, 72 k-points, bands at 41 k-points): 12 to 13 s each on 4 vCPUs (Intel Xeon), summing to 38 s.", "Together these used 6.0 vCPU-minutes."]}}